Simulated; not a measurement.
{"material": "amorphous Ti₀.₈Hf₀.₂O₂ on 4H-SiC", "family": "amorphous insulators on GaN and silicon carbide", "design": {"channel": "4H-SiC", "host": "Ti", "guest": "Hf", "share": 0.2, "nitrogen": 0}, "what": "one periodic stack of amorphous Ti₀.₈Hf₀.₂O₂ and 4H-SiC(0001), with two interfaces", "formula": "Hf6Ti24C120H24O72Si120", "method": "Quenched from the melt with the learned potential PET-MAD, and partly relaxed in r²SCAN with the channel's inner planes held. The barriers use this stack's line-up, HSE06 edges for the channel, and dielectric-dependent PBE0 edges for the vibrating glass. The channel is two mirrored halves, whose backs are capped with hydrogen and face each other across a gap.", "check_against_measurements": {"summary": "Barriers for holes were compared with 18 photoemission values from three groups, mostly of simple oxides on GaN. A change of insulator within one group's values was 0.63 eV off, against 1.03 eV for predicting no change, but among the metal oxides alone it was hardly better than predicting no change. Barriers for electrons failed the same check (1.6 eV off, no better than no change), and oxynitrides, the interface's own dipole and the other properties are unchecked.", "properties": {"barrier for holes": {"bar": "missed, with an error in a change of 0.63 eV, where 0.5 was allowed and predicting no change gives 1.03", "least_change_taken_as_resolved": "0.65 eV"}}, "failed": {"barrier for electrons": "an error in a change of 1.63 eV, against a bar of 0.50 and 1.60 for predicting no change"}}, "known_limit": "Against 12 measured cases on GaN and SiC, ten of this method's conduction edges were within about 0.8 eV, as often high as low. MgO's was about 3 eV too low, and that of an oxide of Al and Ti 1.5 eV too high. So a change in the barrier for electrons between insulators was no better than predicting none.", "caveats": ["By our own rule, a cell is partly crystallised if its cations' strongest Bragg peak is over half a perfect crystal's. Glassy ones have 0.15 to 0.4 of it, and some lie between.", "The hybrid's gaps of these glasses can miss those of real films by about 2 eV either way. Silica's is 9.9 eV against a measured 8.9 (Afanas'ev and Stesmans, 2000), and MgO's barriers on GaN are 2.3 eV for holes and 0.1 for electrons, against a measured 1.2 and 2.8 (Supardan and colleagues, 2019)."], "quench_ps": 13.8, "partly_crystallised": false, "strongest_bragg_peak_of_the_cations": 0.328, "barriers_ev": {"electrons": -0.318, "holes": 1.986}, "r2scan_gap_at_one_k_point_ev": 1.729, "largest_force_left_ev_angstrom": 0.03, "structure_from_learned_potential": {"lattice_angstrom": [[9.228, 5.328, 0.0], [-9.228, 5.328, 0.0], [0.0, 0.0, 43.096]], "sites_fractional": [["Si", 0.9992, 0.504, 0.6363], ["Si", 0.167, 0.8392, 0.6365], ["Si", 0.0036, 0.006, 0.637], ["Si", 0.1661, 0.3364, 0.6362], ["Si", 0.3319, 0.6691, 0.6357], ["Si", 0.3354, 0.176, 0.6354], ["Si", 0.5039, 0.5052, 0.6364], ["Si", 0.668, 0.8338, 0.6357], ["Si", 0.4979, 0.9986, 0.6371], ["Si", 0.6632, 0.3357, 0.6359], ["Si", 0.837, 0.6711, 0.6356], ["Si", 0.8315, 0.1752, 0.6382], ["C", 0.1657, 0.6706, 0.6215], ["C", 0.3343, 0.0054, 0.6223], ["C", 0.1669, 0.1711, 0.6211], ["C", 0.3344, 0.5026, 0.6221], ["C", 0.5002, 0.8341, 0.6214], ["C", 0.5011, 0.3389, 0.6207], ["C", 0.6692, 0.6689, 0.6209], ["C", 0.8347, 0.0061, 0.6235], ["C", 0.6632, 0.1677, 0.6221], ["C", 0.8326, 0.5012, 0.6215], ["C", 0.0015, 0.8392, 0.6213], ["C", 0.0005, 0.3376, 0.6219], ["Si", 0.1662, 0.6672, 0.5777], ["Si", 0.3336, 0.001, 0.578], ["Si", 0.1664, 0.1672, 0.5775], ["Si", 0.3335, 0.5003, 0.5778], ["Si", 0.5, 0.8335, 0.5777], ["Si", 0.5003, 0.3344, 0.5773], ["Si", 0.667, 0.6667, 0.5775], ["Si", 0.8338, 0.0014, 0.5785], ["Si", 0.6659, 0.1665, 0.5781], ["Si", 0.8332, 0.5, 0.5777], ["Si", 0.0003, 0.8346, 0.5777], ["Si", 0.9999, 0.3339, 0.5779], ["C", 0.1667, 0.5, 0.563], ["C", 0.3333, 0.8333, 0.563], ["C", 0.1667, 1.0, 0.563], ["C", 0.3333, 0.3333, 0.563], ["C", 0.5, 0.6667, 0.563], ["C", 0.5, 0.1667, 0.563], ["C", 0.6667, 0.5, 0.563], ["C", 0.8333, 0.8333, 0.563], ["C", 0.6667, 1.0, 0.563], ["C", 0.8333, 0.3333, 0.563], ["C", 0.0, 0.6667, 0.563], ["C", 0.0, 0.1667, 0.563], ["Si", 0.1667, 0.5, 0.519], ["Si", 0.3333, 0.8333, 0.519], ["Si", 0.1667, 1.0, 0.519], ["Si", 0.3333, 0.3333, 0.519], ["Si", 0.5, 0.6667, 0.519], ["Si", 0.5, 0.1667, 0.519], ["Si", 0.6667, 0.5, 0.519], ["Si", 0.8333, 0.8333, 0.519], ["Si", 0.6667, 1.0, 0.519], ["Si", 0.8333, 0.3333, 0.519], ["Si", 0.0, 0.6667, 0.519], ["Si", 0.0, 0.1667, 0.519], ["C", 0.1667, 0.6667, 0.5044], ["C", 0.3333, 0.0, 0.5044], ["C", 0.1667, 0.1667, 0.5044], ["C", 0.3333, 0.5, 0.5044], ["C", 0.5, 0.8333, 0.5044], ["C", 0.5, 0.3333, 0.5044], ["C", 0.6667, 0.6667, 0.5044], ["C", 0.8333, 0.0, 0.5044], ["C", 0.6667, 0.1667, 0.5044], ["C", 0.8333, 0.5, 0.5044], ["C", 0.0, 0.8333, 0.5044], ["C", 0.0, 0.3333, 0.5044], ["Si", 0.1667, 0.6667, 0.4606], ["Si", 0.3333, 0.0, 0.4606], ["Si", 0.1667, 0.1667, 0.4606], ["Si", 0.3333, 0.5, 0.4606], ["Si", 0.5, 0.8333, 0.4606], ["Si", 0.5, 0.3333, 0.4606], ["Si", 0.6667, 0.6667, 0.4606], ["Si", 0.8333, 0.0, 0.4606], ["Si", 0.6667, 0.1667, 0.4606], ["Si", 0.8333, 0.5, 0.4606], ["Si", 0.0, 0.8333, 0.4606], ["Si", 0.0, 0.3333, 0.4606], ["C", 1.0, 0.5, 0.4461], ["C", 0.1667, 0.8333, 0.4461], ["C", 0.0, 0.0, 0.4461], ["C", 0.1667, 0.3333, 0.4461], ["C", 0.3333, 0.6667, 0.4461], ["C", 0.3333, 0.1667, 0.4461], ["C", 0.5, 0.5, 0.4461], ["C", 0.6667, 0.8333, 0.4461], ["C", 0.5, 1.0, 0.4461], ["C", 0.6667, 0.3333, 0.4461], ["C", 0.8333, 0.6667, 0.4461], ["C", 0.8333, 0.1667, 0.4461], ["Si", 1.0, 0.5, 0.4022], ["Si", 0.1667, 0.8333, 0.4022], ["Si", 0.0, 0.0, 0.4022], ["Si", 0.1667, 0.3333, 0.4022], ["Si", 0.3333, 0.6667, 0.4022], ["Si", 0.3333, 0.1667, 0.4022], ["Si", 0.5, 0.5, 0.4022], ["Si", 0.6667, 0.8333, 0.4022], ["Si", 0.5, 1.0, 0.4022], ["Si", 0.6667, 0.3333, 0.4022], ["Si", 0.8333, 0.6667, 0.4022], ["Si", 0.8333, 0.1667, 0.4022], ["C", 0.1667, 0.6667, 0.3876], ["C", 0.3333, 0.0, 0.3876], ["C", 0.1667, 0.1667, 0.3876], ["C", 0.3333, 0.5, 0.3876], ["C", 0.5, 0.8333, 0.3876], ["C", 0.5, 0.3333, 0.3876], ["C", 0.6667, 0.6667, 0.3876], ["C", 0.8333, 0.0, 0.3876], ["C", 0.6667, 0.1667, 0.3876], ["C", 0.8333, 0.5, 0.3876], ["C", 0.0, 0.8333, 0.3876], ["C", 0.0, 0.3333, 0.3876], ["H", 0.1667, 0.6667, 0.3627], ["H", 0.3333, 0.0, 0.3627], ["H", 0.1667, 0.1667, 0.3627], ["H", 0.3333, 0.5, 0.3627], ["H", 0.5, 0.8333, 0.3627], ["H", 0.5, 0.3333, 0.3627], ["H", 0.6667, 0.6667, 0.3627], ["H", 0.8333, 0.0, 0.3627], ["H", 0.6667, 0.1667, 0.3627], ["H", 0.8333, 0.5, 0.3627], ["H", 0.0, 0.8333, 0.3627], ["H", 0.0, 0.3333, 0.3627], ["Si", 0.0003, 0.5065, 0.0009], ["Si", 0.1676, 0.8378, 0.0011], ["Si", 0.0061, 0.0047, 0.9987], ["Si", 0.1663, 0.3358, 0.9997], ["Si", 0.33, 0.6675, 0.9991], ["Si", 0.3342, 0.1718, 0.9994], ["Si", 0.4986, 0.5011, 0.9995], ["Si", 0.6684, 0.8394, 0.9989], ["Si", 0.5049, 0.004, 0.9991], ["Si", 0.67, 0.3377, 0.0005], ["Si", 0.8341, 0.6699, 0.0007], ["Si", 0.8372, 0.1708, 1.0], ["C", 0.1671, 0.6707, 0.015], ["C", 0.3375, 0.0055, 0.0137], ["C", 0.169, 0.1711, 0.0147], ["C", 0.3329, 0.5023, 0.0141], ["C", 0.4993, 0.8345, 0.0136], ["C", 0.5015, 0.3356, 0.014], ["C", 0.666, 0.67, 0.0132], ["C", 0.8373, 0.0034, 0.0139], ["C", 0.6698, 0.1703, 0.0142], ["C", 0.8339, 0.5035, 0.0155], ["C", 0.0001, 0.8364, 0.0147], ["C", 0.0014, 0.3384, 0.0142], ["Si", 0.1668, 0.6673, 0.0586], ["Si", 0.3344, 0.0012, 0.0581], ["Si", 0.1671, 0.1674, 0.0583], ["Si", 0.3332, 0.5003, 0.0581], ["Si", 0.4997, 0.8333, 0.0579], ["Si", 0.4999, 0.3334, 0.0582], ["Si", 0.6663, 0.6674, 0.0579], ["Si", 0.8342, 0.0004, 0.058], ["Si", 0.6672, 0.1671, 0.0583], ["Si", 0.8336, 0.5005, 0.0589], ["Si", 0.9998, 0.834, 0.0584], ["Si", 0.0002, 0.334, 0.0583], ["C", 0.1667, 0.5, 0.0729], ["C", 0.3333, 0.8333, 0.0729], ["C", 0.1667, 1.0, 0.0729], ["C", 0.3333, 0.3333, 0.0729], ["C", 0.5, 0.6667, 0.0729], ["C", 0.5, 0.1667, 0.0729], ["C", 0.6667, 0.5, 0.0729], ["C", 0.8333, 0.8333, 0.0729], ["C", 0.6667, 1.0, 0.0729], ["C", 0.8333, 0.3333, 0.0729], ["C", 0.0, 0.6667, 0.0729], ["C", 0.0, 0.1667, 0.0729], ["Si", 0.1667, 0.5, 0.1168], ["Si", 0.3333, 0.8333, 0.1168], ["Si", 0.1667, 1.0, 0.1168], ["Si", 0.3333, 0.3333, 0.1168], ["Si", 0.5, 0.6667, 0.1168], ["Si", 0.5, 0.1667, 0.1168], ["Si", 0.6667, 0.5, 0.1168], ["Si", 0.8333, 0.8333, 0.1168], ["Si", 0.6667, 1.0, 0.1168], ["Si", 0.8333, 0.3333, 0.1168], ["Si", 0.0, 0.6667, 0.1168], ["Si", 0.0, 0.1667, 0.1168], ["C", 0.1667, 0.6667, 0.1315], ["C", 0.3333, 0.0, 0.1315], ["C", 0.1667, 0.1667, 0.1315], ["C", 0.3333, 0.5, 0.1315], ["C", 0.5, 0.8333, 0.1315], ["C", 0.5, 0.3333, 0.1315], ["C", 0.6667, 0.6667, 0.1315], ["C", 0.8333, 0.0, 0.1315], ["C", 0.6667, 0.1667, 0.1315], ["C", 0.8333, 0.5, 0.1315], ["C", 0.0, 0.8333, 0.1315], ["C", 0.0, 0.3333, 0.1315], ["Si", 0.1667, 0.6667, 0.1753], ["Si", 0.3333, 0.0, 0.1753], ["Si", 0.1667, 0.1667, 0.1753], ["Si", 0.3333, 0.5, 0.1753], ["Si", 0.5, 0.8333, 0.1753], ["Si", 0.5, 0.3333, 0.1753], ["Si", 0.6667, 0.6667, 0.1753], ["Si", 0.8333, 0.0, 0.1753], ["Si", 0.6667, 0.1667, 0.1753], ["Si", 0.8333, 0.5, 0.1753], ["Si", 0.0, 0.8333, 0.1753], ["Si", 0.0, 0.3333, 0.1753], ["C", 1.0, 0.5, 0.1898], ["C", 0.1667, 0.8333, 0.1898], ["C", 0.0, 0.0, 0.1898], ["C", 0.1667, 0.3333, 0.1898], ["C", 0.3333, 0.6667, 0.1898], ["C", 0.3333, 0.1667, 0.1898], ["C", 0.5, 0.5, 0.1898], ["C", 0.6667, 0.8333, 0.1898], ["C", 0.5, 1.0, 0.1898], ["C", 0.6667, 0.3333, 0.1898], ["C", 0.8333, 0.6667, 0.1898], ["C", 0.8333, 0.1667, 0.1898], ["Si", 1.0, 0.5, 0.2337], ["Si", 0.1667, 0.8333, 0.2337], ["Si", 0.0, 0.0, 0.2337], ["Si", 0.1667, 0.3333, 0.2337], ["Si", 0.3333, 0.6667, 0.2337], ["Si", 0.3333, 0.1667, 0.2337], ["Si", 0.5, 0.5, 0.2337], ["Si", 0.6667, 0.8333, 0.2337], ["Si", 0.5, 1.0, 0.2337], ["Si", 0.6667, 0.3333, 0.2337], ["Si", 0.8333, 0.6667, 0.2337], ["Si", 0.8333, 0.1667, 0.2337], ["C", 0.1667, 0.6667, 0.2483], ["C", 0.3333, 0.0, 0.2483], ["C", 0.1667, 0.1667, 0.2483], ["C", 0.3333, 0.5, 0.2483], ["C", 0.5, 0.8333, 0.2483], ["C", 0.5, 0.3333, 0.2483], ["C", 0.6667, 0.6667, 0.2483], ["C", 0.8333, 0.0, 0.2483], ["C", 0.6667, 0.1667, 0.2483], ["C", 0.8333, 0.5, 0.2483], ["C", 0.0, 0.8333, 0.2483], ["C", 0.0, 0.3333, 0.2483], ["H", 0.1667, 0.6667, 0.2732], ["H", 0.3333, 0.0, 0.2732], ["H", 0.1667, 0.1667, 0.2732], ["H", 0.3333, 0.5, 0.2732], ["H", 0.5, 0.8333, 0.2732], ["H", 0.5, 0.3333, 0.2732], ["H", 0.6667, 0.6667, 0.2732], ["H", 0.8333, 0.0, 0.2732], ["H", 0.6667, 0.1667, 0.2732], ["H", 0.8333, 0.5, 0.2732], ["H", 0.0, 0.8333, 0.2732], ["H", 0.0, 0.3333, 0.2732], ["Ti", 0.1553, 0.1781, 0.6997], ["O", 0.4754, 0.2892, 0.9077], ["O", 0.6528, 0.3387, 0.6742], ["O", 0.1632, 0.8398, 0.6742], ["O", 0.6718, 0.8618, 0.961], ["O", 0.2091, 0.3084, 0.9045], ["O", 0.6659, 0.8131, 0.6731], ["Ti", 0.1375, 0.6287, 0.8117], ["O", 0.8432, 0.0719, 0.9098], ["O", 0.9955, 0.5051, 0.6749], ["O", 0.4102, 0.4176, 0.845], ["O", 0.6153, 0.3236, 0.8546], ["Ti", 0.2953, 0.2568, 0.8208], ["O", 0.7556, 0.7072, 0.7861], ["Hf", 0.3399, 0.8153, 0.8879], ["O", 0.1967, 0.824, 0.793], ["Ti", 0.8756, 0.8795, 0.7632], ["O", 0.5007, 0.7698, 0.7218], ["O", 0.484, 0.4827, 0.9619], ["O", 0.2479, 0.7541, 0.8454], ["Ti", 0.1595, 0.5686, 0.9309], ["O", 0.9441, 0.4718, 0.8197], ["O", 0.1733, 0.4805, 0.8442], ["Ti", 0.6622, 0.9955, 0.936], ["O", 0.1561, 0.3316, 0.9616], ["O", 0.4486, 0.9961, 0.8551], ["Ti", 0.3872, 0.3668, 0.9288], ["O", 0.7558, 0.951, 0.7614], ["O", 0.4841, 0.9737, 0.6748], ["Ti", 0.7803, 0.8151, 0.8268], ["O", 0.8426, 0.1684, 0.9616], ["Ti", 0.2672, 0.9441, 0.83], ["O", 0.1446, 0.7063, 0.9128], ["Ti", 0.387, 0.8383, 0.7061], ["O", 0.3388, 0.206, 0.673], ["O", 0.5281, 0.5012, 0.7303], ["Ti", 0.1418, 0.3638, 0.7579], ["O", 0.3163, 0.1883, 0.7279], ["Hf", 0.723, 0.0186, 0.8683], ["O", 0.4733, 0.5164, 0.8984], ["Ti", 0.7341, 0.3408, 0.8202], ["O", 0.7084, 0.6435, 0.8508], ["O", 0.9595, 0.2495, 0.7869], ["O", 0.0093, 0.3952, 0.7278], ["Ti", 0.496, 0.1498, 0.8843], ["O", 0.1782, 0.5385, 0.7836], ["O", 0.3224, 0.1075, 0.7982], ["O", 0.3246, 0.1735, 0.9603], ["O", 0.5567, 0.8784, 0.9004], ["O", 0.6193, 0.3296, 0.73], ["Hf", 0.7046, 0.536, 0.7543], ["O", 0.0076, 0.3811, 0.9152], ["O", 0.1186, 0.2142, 0.8421], ["Ti", 0.1619, 0.522, 0.7034], ["O", 0.654, 0.877, 0.831], ["O", 0.7552, 0.521, 0.9035], ["O", 0.2488, 0.3217, 0.7866], ["O", 0.6862, 0.3547, 0.9623], ["Ti", 0.8218, 0.5088, 0.9406], ["Hf", 0.8087, 0.3358, 0.7068], ["Ti", 0.0802, 0.0249, 0.8641], ["O", 0.9956, 0.5196, 0.9623], ["O", 0.877, 0.9528, 0.8606], ["O", 0.5311, 0.0125, 0.9613], ["O", 0.1811, 0.6939, 0.7193], ["O", 0.6696, 0.1663, 0.8016], ["O", 0.29, 0.1204, 0.8539], ["Ti", 0.6105, 0.4876, 0.8743], ["O", 0.2701, 0.4742, 0.7286], ["Hf", 0.0025, 0.7314, 0.7063], ["Hf", 0.2622, 0.0105, 0.7565], ["O", 0.6478, 0.1438, 0.8985], ["O", 0.1621, 0.3341, 0.675], ["Ti", 0.0149, 0.3152, 0.8277], ["O", 0.8546, 0.6786, 0.673], ["O", 0.1677, 0.8523, 0.9633], ["O", 0.7743, 0.7362, 0.7273], ["O", 0.8738, 0.5468, 0.7305], ["Ti", 0.5996, 0.6873, 0.7057], ["Ti", 0.4903, 0.3366, 0.7048], ["O", 0.948, 0.9499, 0.8009], ["O", 0.0331, 0.0147, 0.9613], ["Ti", 0.0027, 0.2268, 0.9303], ["O", 0.5155, 0.5097, 0.6748], ["O", 0.8259, 0.2031, 0.6749], ["O", 0.853, 0.2187, 0.8496], ["O", 0.3036, 0.6543, 0.9616], ["O", 0.6768, 0.4255, 0.7937], ["O", 0.319, 0.6629, 0.6737], ["O", 0.0669, 0.1798, 0.7342], ["O", 0.3915, 0.96, 0.7363], ["Ti", 0.2881, 0.4502, 0.8737], ["Ti", 0.1924, 0.9989, 0.9382], ["O", 0.8317, 0.6572, 0.9625], ["O", 0.7391, 0.1777, 0.7373], ["O", 0.2959, 0.603, 0.8973], ["O", 0.084, 0.8727, 0.8465], ["O", 0.0938, 0.0095, 0.9047], ["Ti", 0.769, 0.1216, 0.7724], ["O", 0.3407, 0.9919, 0.9096], ["O", 0.0554, 0.8924, 0.7397], ["O", 0.0277, 0.0239, 0.6754]]}, "structure_after_r2scan": {"lattice_angstrom": [[9.228, 5.328, 0.0], [-9.228, 5.328, 0.0], [0.0, 0.0, 43.096]], "sites_fractional": [["Si", 0.999, 0.4995, 0.6363], ["Si", 0.1677, 0.8344, 0.6366], ["Si", 0.0043, 0.0027, 0.6363], ["Si", 0.1647, 0.3326, 0.6347], ["Si", 0.3315, 0.6637, 0.6355], ["Si", 0.335, 0.1723, 0.6345], ["Si", 0.5041, 0.5016, 0.6357], ["Si", 0.6684, 0.8296, 0.6361], ["Si", 0.4974, 0.9933, 0.6373], ["Si", 0.6639, 0.3318, 0.6354], ["Si", 0.8379, 0.6673, 0.6358], ["Si", 0.8313, 0.1697, 0.6372], ["C", 0.1659, 0.6666, 0.6215], ["C", 0.3343, 0.0017, 0.6225], ["C", 0.1668, 0.1679, 0.6204], ["C", 0.3344, 0.4987, 0.6217], ["C", 0.5005, 0.83, 0.6217], ["C", 0.5017, 0.3355, 0.6204], ["C", 0.6701, 0.666, 0.621], ["C", 0.8345, 0.0017, 0.6234], ["C", 0.6627, 0.1633, 0.6221], ["C", 0.833, 0.4981, 0.6215], ["C", 0.0023, 0.8357, 0.6215], ["C", 0.9992, 0.334, 0.6213], ["Si", 0.1661, 0.6665, 0.5777], ["Si", 0.3336, 0.0002, 0.578], ["Si", 0.1664, 0.1667, 0.5771], ["Si", 0.3337, 0.4997, 0.5776], ["Si", 0.5001, 0.8327, 0.5778], ["Si", 0.5005, 0.3339, 0.5771], ["Si", 0.6673, 0.6663, 0.5775], ["Si", 0.8335, 0.0004, 0.5783], ["Si", 0.6655, 0.1655, 0.578], ["Si", 0.8333, 0.4995, 0.5776], ["Si", 0.0005, 0.8339, 0.5777], ["Si", 0.9996, 0.3335, 0.5776], ["C", 0.1667, 0.5, 0.563], ["C", 0.3333, 0.8333, 0.563], ["C", 0.1667, 1.0, 0.563], ["C", 0.3333, 0.3333, 0.563], ["C", 0.5, 0.6667, 0.563], ["C", 0.5, 0.1667, 0.563], ["C", 0.6667, 0.5, 0.563], ["C", 0.8333, 0.8333, 0.563], ["C", 0.6667, 1.0, 0.563], ["C", 0.8333, 0.3333, 0.563], ["C", 0.0, 0.6667, 0.563], ["C", 0.0, 0.1667, 0.563], ["Si", 0.1667, 0.5, 0.519], ["Si", 0.3333, 0.8333, 0.519], ["Si", 0.1667, 1.0, 0.519], ["Si", 0.3333, 0.3333, 0.519], ["Si", 0.5, 0.6667, 0.519], ["Si", 0.5, 0.1667, 0.519], ["Si", 0.6667, 0.5, 0.519], ["Si", 0.8333, 0.8333, 0.519], ["Si", 0.6667, 1.0, 0.519], ["Si", 0.8333, 0.3333, 0.519], ["Si", 0.0, 0.6667, 0.519], ["Si", 0.0, 0.1667, 0.519], ["C", 0.1667, 0.6667, 0.5044], ["C", 0.3333, 0.0, 0.5044], ["C", 0.1667, 0.1667, 0.5044], ["C", 0.3333, 0.5, 0.5044], ["C", 0.5, 0.8333, 0.5044], ["C", 0.5, 0.3333, 0.5044], ["C", 0.6667, 0.6667, 0.5044], ["C", 0.8333, 0.0, 0.5044], ["C", 0.6667, 0.1667, 0.5044], ["C", 0.8333, 0.5, 0.5044], ["C", 0.0, 0.8333, 0.5044], ["C", 0.0, 0.3333, 0.5044], ["Si", 0.1667, 0.6667, 0.4606], ["Si", 0.3333, 0.0, 0.4606], ["Si", 0.1667, 0.1667, 0.4606], ["Si", 0.3333, 0.5, 0.4606], ["Si", 0.5, 0.8333, 0.4606], ["Si", 0.5, 0.3333, 0.4606], ["Si", 0.6667, 0.6667, 0.4606], ["Si", 0.8333, 0.0, 0.4606], ["Si", 0.6667, 0.1667, 0.4606], ["Si", 0.8333, 0.5, 0.4606], ["Si", 0.0, 0.8333, 0.4606], ["Si", 0.0, 0.3333, 0.4606], ["C", 1.0, 0.5, 0.4461], ["C", 0.1667, 0.8333, 0.4461], ["C", 0.0, 0.0, 0.4461], ["C", 0.1667, 0.3333, 0.4461], ["C", 0.3333, 0.6667, 0.4461], ["C", 0.3333, 0.1667, 0.4461], ["C", 0.5, 0.5, 0.4461], ["C", 0.6667, 0.8333, 0.4461], ["C", 0.5, 1.0, 0.4461], ["C", 0.6667, 0.3333, 0.4461], ["C", 0.8333, 0.6667, 0.4461], ["C", 0.8333, 0.1667, 0.4461], ["Si", 1.0, 0.5, 0.4022], ["Si", 0.1667, 0.8333, 0.4022], ["Si", 0.0, 0.0, 0.4022], ["Si", 0.1667, 0.3333, 0.4022], ["Si", 0.3333, 0.6667, 0.4022], ["Si", 0.3333, 0.1667, 0.4022], ["Si", 0.5, 0.5, 0.4022], ["Si", 0.6667, 0.8333, 0.4022], ["Si", 0.5, 1.0, 0.4022], ["Si", 0.6667, 0.3333, 0.4022], ["Si", 0.8333, 0.6667, 0.4022], ["Si", 0.8333, 0.1667, 0.4022], ["C", 0.1667, 0.6667, 0.3876], ["C", 0.3333, 0.0, 0.3876], ["C", 0.1667, 0.1667, 0.3876], ["C", 0.3333, 0.5, 0.3876], ["C", 0.5, 0.8333, 0.3876], ["C", 0.5, 0.3333, 0.3876], ["C", 0.6667, 0.6667, 0.3876], ["C", 0.8333, 0.0, 0.3876], ["C", 0.6667, 0.1667, 0.3876], ["C", 0.8333, 0.5, 0.3876], ["C", 0.0, 0.8333, 0.3876], ["C", 0.0, 0.3333, 0.3876], ["H", 0.1667, 0.6667, 0.3627], ["H", 0.3333, 0.0, 0.3627], ["H", 0.1667, 0.1667, 0.3627], ["H", 0.3333, 0.5, 0.3627], ["H", 0.5, 0.8333, 0.3627], ["H", 0.5, 0.3333, 0.3627], ["H", 0.6667, 0.6667, 0.3627], ["H", 0.8333, 0.0, 0.3627], ["H", 0.6667, 0.1667, 0.3627], ["H", 0.8333, 0.5, 0.3627], ["H", 0.0, 0.8333, 0.3627], ["H", 0.0, 0.3333, 0.3627], ["Si", 0.9985, 0.4998, 0.0008], ["Si", 0.1656, 0.8338, 0.0006], ["Si", 0.001, 0.0064, 0.9991], ["Si", 0.1657, 0.3341, 0.0003], ["Si", 0.3288, 0.6622, 0.999], ["Si", 0.3326, 0.166, 0.9998], ["Si", 0.4958, 0.4952, 0.9994], ["Si", 0.6653, 0.8333, 0.0002], ["Si", 0.5028, 0.9985, 0.9993], ["Si", 0.6673, 0.3342, 0.0007], ["Si", 0.8329, 0.6667, 0.9999], ["Si", 0.8319, 0.1652, 0.0008], ["C", 0.1649, 0.6667, 0.0144], ["C", 0.3351, 0.0002, 0.0137], ["C", 0.1687, 0.1686, 0.0147], ["C", 0.3327, 0.4992, 0.0146], ["C", 0.4969, 0.8301, 0.0141], ["C", 0.4994, 0.3313, 0.0143], ["C", 0.6645, 0.6648, 0.0131], ["C", 0.8323, 0.9994, 0.0149], ["C", 0.6664, 0.1669, 0.0143], ["C", 0.8332, 0.5008, 0.0152], ["C", 0.9987, 0.8358, 0.0135], ["C", 0.9982, 0.3329, 0.0147], ["Si", 0.1664, 0.6666, 0.0583], ["Si", 0.334, 0.0002, 0.0581], ["Si", 0.1673, 0.1672, 0.0583], ["Si", 0.3334, 0.4998, 0.0582], ["Si", 0.499, 0.8324, 0.058], ["Si", 0.4995, 0.3326, 0.0583], ["Si", 0.666, 0.6662, 0.0579], ["Si", 0.8333, 0.9998, 0.0584], ["Si", 0.6665, 0.1666, 0.0584], ["Si", 0.8335, 0.5001, 0.0587], ["Si", 0.9994, 0.8339, 0.058], ["Si", 0.9995, 0.3331, 0.0585], ["C", 0.1667, 0.5, 0.0729], ["C", 0.3333, 0.8333, 0.0729], ["C", 0.1667, 1.0, 0.0729], ["C", 0.3333, 0.3333, 0.0729], ["C", 0.5, 0.6667, 0.0729], ["C", 0.5, 0.1667, 0.0729], ["C", 0.6667, 0.5, 0.0729], ["C", 0.8333, 0.8333, 0.0729], ["C", 0.6667, 1.0, 0.0729], ["C", 0.8333, 0.3333, 0.0729], ["C", 0.0, 0.6667, 0.0729], ["C", 0.0, 0.1667, 0.0729], ["Si", 0.1667, 0.5, 0.1168], ["Si", 0.3333, 0.8333, 0.1168], ["Si", 0.1667, 1.0, 0.1168], ["Si", 0.3333, 0.3333, 0.1168], ["Si", 0.5, 0.6667, 0.1168], ["Si", 0.5, 0.1667, 0.1168], ["Si", 0.6667, 0.5, 0.1168], ["Si", 0.8333, 0.8333, 0.1168], ["Si", 0.6667, 1.0, 0.1168], ["Si", 0.8333, 0.3333, 0.1168], ["Si", 0.0, 0.6667, 0.1168], ["Si", 0.0, 0.1667, 0.1168], ["C", 0.1667, 0.6667, 0.1315], ["C", 0.3333, 0.0, 0.1315], ["C", 0.1667, 0.1667, 0.1315], ["C", 0.3333, 0.5, 0.1315], ["C", 0.5, 0.8333, 0.1315], ["C", 0.5, 0.3333, 0.1315], ["C", 0.6667, 0.6667, 0.1315], ["C", 0.8333, 0.0, 0.1315], ["C", 0.6667, 0.1667, 0.1315], ["C", 0.8333, 0.5, 0.1315], ["C", 0.0, 0.8333, 0.1315], ["C", 0.0, 0.3333, 0.1315], ["Si", 0.1667, 0.6667, 0.1753], ["Si", 0.3333, 0.0, 0.1753], ["Si", 0.1667, 0.1667, 0.1753], ["Si", 0.3333, 0.5, 0.1753], ["Si", 0.5, 0.8333, 0.1753], ["Si", 0.5, 0.3333, 0.1753], ["Si", 0.6667, 0.6667, 0.1753], ["Si", 0.8333, 0.0, 0.1753], ["Si", 0.6667, 0.1667, 0.1753], ["Si", 0.8333, 0.5, 0.1753], ["Si", 0.0, 0.8333, 0.1753], ["Si", 0.0, 0.3333, 0.1753], ["C", 1.0, 0.5, 0.1898], ["C", 0.1667, 0.8333, 0.1898], ["C", 0.0, 0.0, 0.1898], ["C", 0.1667, 0.3333, 0.1898], ["C", 0.3333, 0.6667, 0.1898], ["C", 0.3333, 0.1667, 0.1898], ["C", 0.5, 0.5, 0.1898], ["C", 0.6667, 0.8333, 0.1898], ["C", 0.5, 1.0, 0.1898], ["C", 0.6667, 0.3333, 0.1898], ["C", 0.8333, 0.6667, 0.1898], ["C", 0.8333, 0.1667, 0.1898], ["Si", 1.0, 0.5, 0.2337], ["Si", 0.1667, 0.8333, 0.2337], ["Si", 0.0, 0.0, 0.2337], ["Si", 0.1667, 0.3333, 0.2337], ["Si", 0.3333, 0.6667, 0.2337], ["Si", 0.3333, 0.1667, 0.2337], ["Si", 0.5, 0.5, 0.2337], ["Si", 0.6667, 0.8333, 0.2337], ["Si", 0.5, 1.0, 0.2337], ["Si", 0.6667, 0.3333, 0.2337], ["Si", 0.8333, 0.6667, 0.2337], ["Si", 0.8333, 0.1667, 0.2337], ["C", 0.1667, 0.6667, 0.2483], ["C", 0.3333, 0.0, 0.2483], ["C", 0.1667, 0.1667, 0.2483], ["C", 0.3333, 0.5, 0.2483], ["C", 0.5, 0.8333, 0.2483], ["C", 0.5, 0.3333, 0.2483], ["C", 0.6667, 0.6667, 0.2483], ["C", 0.8333, 0.0, 0.2483], ["C", 0.6667, 0.1667, 0.2483], ["C", 0.8333, 0.5, 0.2483], ["C", 0.0, 0.8333, 0.2483], ["C", 0.0, 0.3333, 0.2483], ["H", 0.1667, 0.6667, 0.2732], ["H", 0.3333, 0.0, 0.2732], ["H", 0.1667, 0.1667, 0.2732], ["H", 0.3333, 0.5, 0.2732], ["H", 0.5, 0.8333, 0.2732], ["H", 0.5, 0.3333, 0.2732], ["H", 0.6667, 0.6667, 0.2732], ["H", 0.8333, 0.0, 0.2732], ["H", 0.6667, 0.1667, 0.2732], ["H", 0.8333, 0.5, 0.2732], ["H", 0.0, 0.8333, 0.2732], ["H", 0.0, 0.3333, 0.2732], ["Ti", 0.1579, 0.1769, 0.6983], ["O", 0.4837, 0.2434, 0.9067], ["O", 0.6536, 0.331, 0.6738], ["O", 0.167, 0.8287, 0.6746], ["O", 0.6662, 0.8476, 0.9622], ["O", 0.2404, 0.2772, 0.9066], ["O", 0.6686, 0.8062, 0.6736], ["Ti", 0.1388, 0.5753, 0.8139], ["O", 0.8391, 0.0303, 0.9126], ["O", 0.9959, 0.4979, 0.6754], ["O", 0.4115, 0.3665, 0.8455], ["O", 0.6213, 0.2804, 0.8529], ["Ti", 0.2946, 0.2038, 0.8218], ["O", 0.7576, 0.6741, 0.786], ["Hf", 0.3415, 0.7633, 0.8888], ["O", 0.1744, 0.7496, 0.7972], ["Ti", 0.8774, 0.8489, 0.7635], ["O", 0.495, 0.7491, 0.7216], ["O", 0.4803, 0.469, 0.9618], ["O", 0.2542, 0.6986, 0.8465], ["Ti", 0.1595, 0.5191, 0.9323], ["O", 0.9459, 0.4197, 0.8209], ["O", 0.1722, 0.42, 0.8465], ["Ti", 0.6541, 0.9745, 0.9365], ["O", 0.1507, 0.3357, 0.9625], ["O", 0.445, 0.9462, 0.8541], ["Ti", 0.4142, 0.3419, 0.9288], ["O", 0.7559, 0.9191, 0.7621], ["O", 0.482, 0.9617, 0.6749], ["Ti", 0.7888, 0.7712, 0.8272], ["O", 0.8287, 0.1559, 0.962], ["Ti", 0.2636, 0.8855, 0.8299], ["O", 0.1512, 0.6618, 0.9124], ["Ti", 0.3828, 0.8192, 0.705], ["O", 0.3375, 0.2029, 0.6721], ["O", 0.532, 0.4848, 0.7295], ["Ti", 0.1467, 0.3256, 0.7588], ["O", 0.3215, 0.1849, 0.726], ["Hf", 0.731, 0.967, 0.8705], ["O", 0.4983, 0.4862, 0.8975], ["Ti", 0.7403, 0.3058, 0.8182], ["O", 0.7224, 0.5936, 0.8482], ["O", 0.9633, 0.2096, 0.7862], ["O", 0.0088, 0.37, 0.7274], ["Ti", 0.5057, 0.1115, 0.8806], ["O", 0.1846, 0.485, 0.7852], ["O", 0.3108, 0.0477, 0.7983], ["O", 0.3308, 0.161, 0.9604], ["O", 0.5582, 0.8417, 0.9022], ["O", 0.6151, 0.3052, 0.7293], ["Hf", 0.7042, 0.5091, 0.7536], ["O", 0.0227, 0.3398, 0.9149], ["O", 0.1163, 0.1528, 0.8418], ["Ti", 0.1607, 0.4943, 0.7036], ["O", 0.6577, 0.8248, 0.8338], ["O", 0.7665, 0.4875, 0.9028], ["O", 0.2455, 0.2623, 0.7862], ["O", 0.6804, 0.349, 0.9623], ["Ti", 0.8266, 0.5003, 0.9418], ["Hf", 0.8064, 0.3149, 0.7067], ["Ti", 0.0865, 0.9761, 0.8665], ["O", 0.9909, 0.4988, 0.9618], ["O", 0.8836, 0.9011, 0.8635], ["O", 0.5241, 0.0001, 0.9614], ["O", 0.1823, 0.6672, 0.7193], ["O", 0.6746, 0.1296, 0.8012], ["O", 0.2939, 0.0714, 0.8544], ["Ti", 0.6226, 0.4459, 0.8733], ["O", 0.2644, 0.4278, 0.7267], ["Hf", 0.0072, 0.7061, 0.7053], ["Hf", 0.261, 0.0127, 0.753], ["O", 0.6533, 0.1049, 0.8967], ["O", 0.1555, 0.3282, 0.6734], ["Ti", 0.0177, 0.259, 0.8282], ["O", 0.8585, 0.6717, 0.6733], ["O", 0.1685, 0.8459, 0.9625], ["O", 0.7729, 0.7145, 0.7278], ["O", 0.8724, 0.523, 0.7299], ["Ti", 0.6031, 0.6756, 0.7053], ["Ti", 0.4954, 0.3275, 0.7028], ["O", 0.9506, 0.9098, 0.802], ["O", 0.0113, 0.0384, 0.9621], ["Ti", 0.9876, 0.1775, 0.9368], ["O", 0.517, 0.504, 0.6743], ["O", 0.8264, 0.1919, 0.6742], ["O", 0.8567, 0.1581, 0.8494], ["O", 0.3045, 0.6416, 0.9618], ["O", 0.685, 0.3922, 0.7918], ["O", 0.318, 0.6504, 0.6735], ["O", 0.0635, 0.1428, 0.7342], ["O", 0.3724, 0.9373, 0.7353], ["Ti", 0.3014, 0.4113, 0.8754], ["Ti", 0.2438, 0.9875, 0.9346], ["O", 0.8333, 0.6523, 0.9617], ["O", 0.7406, 0.1524, 0.7364], ["O", 0.3093, 0.5608, 0.8993], ["O", 0.0885, 0.8213, 0.85], ["O", 0.1093, 0.9761, 0.9079], ["Ti", 0.7731, 0.0921, 0.7709], ["O", 0.3568, 0.9513, 0.9088], ["O", 0.0568, 0.8634, 0.7404], ["O", 0.0324, 0.0228, 0.6745]]}, "definitions": "The barrier for holes is the channel's valence edge less the insulator's, and that for electrons is the insulator's conduction edge less the channel's. By our own rule, the glass's valence edge passes over one filled level for every 20 anions, which in oxides usually puts it 0.2 to 0.7 eV under the highest, and with nitrogen can put it further. Its conduction edge passes over up to as many empty levels that are spread over fewer than ten atoms.", "run_times": ["r²SCAN and HSE06 on the channel's crystal (8 atoms): 8 s on 16 vCPUs (Intel Xeon).", "melt, quench and vibrations of the glass with PET-MAD, 6 runs (105 atoms): 1,801 to 2,863 s each on 4 vCPUs (AMD EPYC).", "r²SCAN relaxation of the glass in the DFT code, 6 runs (105 atoms): 238 to 705 s each on 16 vCPUs (AMD EPYC, Intel Xeon).", "levels of the glass in the DFT code, once with HSE06 and twice with dielectric-dependent PBE0, 6 runs (105 atoms): 349 to 1,155 s each on 16 vCPUs (AMD EPYC, Intel Xeon).", "melt and quench of the insulator on the channel with PET-MAD, 10 runs (270 atoms): 1,122 to 3,413 s each on 16 vCPUs (AMD EPYC, Intel Xeon).", "r²SCAN relaxation of the stack in the DFT code, 10 runs (366 atoms): 233 to 692 s each on 16 vCPUs (AMD EPYC, Intel Xeon)."]}